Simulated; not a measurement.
{"reaction": "ZnH(vinyl) → ZnH + vinyl", "what": "Loss of vinyl from hydrido(vinyl)zinc as a radical, in the gas", "ligands": {"vinyl": "vinyl"}, "about": "Each species is calculated as one uncharged molecule in vacuum, in its lowest form found, whatever its form in a real solid, liquid or vapour. Molecules are chosen to fill series, and some have never been made.", "series": ["Loss of vinyl from MH(vinyl) as a radical, in the gas", "Loss of X from ZnHX as a radical, in the gas", "Loss of vinyl from Zn(vinyl)Z as a radical, in the gas"], "method": {"program": "The DFT code, in Gaussian basis sets, with all electrons and scalar relativity (X2C).", "structures": "Shapes, conformers and spins were searched with the learned potential OrbMol-v2. The lowest few of each spin were then relaxed in PBE0-D3(BJ), which also gave the harmonic vibrations. That used x2c-TZVPPall on C and H, and the energies' basis on other atoms.", "energies": "Single points on those structures, each with a search for lower electronic states, in x2c-TZVPPall (quadruple zeta from K on) with added diffuse functions, and with no counterpoise correction. Open shells are unrestricted, and so is a singlet where that lowers it. Each species has the spin that is lowest in ωB97M-V, which is the main method. ωB97M(2) is a double hybrid.", "CCSD(T)": "On restricted Hartree–Fock orbitals, in x2c-TZVPPall, plus MP2's change on going to x2c-QZVPPall with added diffuse functions. Hf to Hg instead have cc-pwCVTZ-PP and cc-pwCVQZ-PP, with core potentials. The valence is correlated, with any shells just under it, and the rest is frozen. It isn't extrapolated to a complete basis.", "thermal_terms": "An ideal gas at 1 bar, of rigid rotors with PBE0-D3(BJ)'s unscaled harmonic vibrations. The entropy of modes under about 100 cm⁻¹ is damped by Grimme's formula. Only one conformer counts, so entropies and free energies of floppy molecules are rough. All the methods share these terms, and the spin–orbit shift.", "charges_and_bond_orders": "Intrinsic charges and spin populations come from the DFT code's own form of intrinsic atomic orbitals, and bond orders are Wiberg–Mayer indices in similar orbitals.", "spin_orbit_coupling": "Only degenerate radicals' first-order lowering is counted, from their PBE0 orbitals, or for a free atom from the DFT code's built-in PBE atom."}, "check_against_measurements": "This reaction counts as unchecked, as the check had too few cases like it. On 36 measured main-group bond enthalpies (nearly all to H, halogens or alkyls, and none of them to Ga or In), ωB97M-V is off by a mean of 10 kJ/mol (3.1%), and passes the marks that were set beforehand.", "check_of_the_search": "Of 139 random reactions that were searched again, with 2.5 times the effort and other random starts, 0 of 263 species and 2 of 32 saddles came out over 4 kJ/mol lower. The largest fall in a barrier was 41 kJ/mol (13%). The reaction enthalpies moved by a mean of 0.1 kJ/mol (0.04%). That leaves out 1 whose repeat hadn't ended.", "products_less_reactants": {"enthalpy_at_298_K_kJ_per_mol": {"ωB97M-V": 339.6, "PBE0-D3(BJ)": 324.4, "r²SCAN-D4": 315.2, "ωB97M(2)": 345.6, "CCSD(T)": 352.5}, "agreement": "The 5 values agree on its sign. They span 37 kJ/mol, or 11% of ωB97M-V's.", "its_parts_kJ_per_mol": {"ωB97M-V electronic energy": 354.4, "spin–orbit shift": 0.0, "PBE0-D3(BJ) zero-point energy": -19.9, "heating to 298 K": 5.1}, "PBE0-D3(BJ)_entropy_at_298_K_J_per_mol_K": 152, "ωB97M-V_Gibbs_energy_at_1_bar_kJ_per_mol": {"298 K": 294, "500 K": 263, "700 K": 233}, "D3(BJ)_dispersion's_part_of_PBE0's_value_kJ_per_mol": 4.5}, "the_broken_bond_in_PBE0-D3(BJ)": {"ligand": "vinyl", "distances_Å": {"Zn–C": 1.914}, "bond_order": 0.48, "relaxed_force_constant_N_per_m": 244, "ligand's_intrinsic_charge_e": -0.6, "ligand's_Bader_charge_e": -0.43, "electronic_energy_to_part_the_unrelaxed_fragments_kJ_per_mol": 365, "their_relaxation_afterwards_kJ_per_mol": {"the rest": -3, "the ligand": -24}}, "ceilings_on_the_rate": {"method": "A rough ceiling, as no path was searched: the equilibrium constant, times the rate at which the two products would rejoin if every collision of hard spheres 5 Å across did so, and at most kT/h. A barrier to rejoining, a change of spin or the need to line up makes the real rate lower, perhaps by powers of ten. It's the forward rate alone, in the high-pressure limit, so a small molecule at a reactor's pressure can be far slower, and a surface far faster. The rates aren't checked against measurements, and an error of 10 kJ/mol changes one 8-fold at 300 °C. The methods share their entropies, whose error can be tenfold too, and isn't in the spread.", "200 °C": {"log10_of_the_rate_per_s": {"ωB97M-V": -19.6, "PBE0-D3(BJ)": -17.9, "r²SCAN-D4": -16.9, "ωB97M(2)": -20.3, "CCSD(T)": -21.0}, "spread_across_methods_in_powers_of_ten": 4.1, "in_ωB97M-V": {"set_by": "the products' parting", "ΔH_kJ_per_mol": 340, "log10_of_the_prefactor_of_exp(−ΔH/RT)_per_s": 17.9}}, "300 °C": {"log10_of_the_rate_per_s": {"ωB97M-V": -13.1, "PBE0-D3(BJ)": -11.7, "r²SCAN-D4": -10.9, "ωB97M(2)": -13.6, "CCSD(T)": -14.3}, "spread_across_methods_in_powers_of_ten": 3.4, "in_ωB97M-V": {"set_by": "the products' parting", "ΔH_kJ_per_mol": 340, "log10_of_the_prefactor_of_exp(−ΔH/RT)_per_s": 17.9}}, "400 °C": {"log10_of_the_rate_per_s": {"ωB97M-V": -8.5, "PBE0-D3(BJ)": -7.3, "r²SCAN-D4": -6.6, "ωB97M(2)": -9.0, "CCSD(T)": -9.5}, "spread_across_methods_in_powers_of_ten": 2.9, "in_ωB97M-V": {"set_by": "the products' parting", "ΔH_kJ_per_mol": 339, "log10_of_the_prefactor_of_exp(−ΔH/RT)_per_s": 17.8}}}, "species": [{"species": "ZnH(vinyl)", "name": "hydrido(vinyl)zinc", "formula": "C2H4Zn", "spin": "singlet", "starts_relaxed": {"by the learned potential": 32, "by DFT, until clearly higher": 3}, "in_PBE0-D3(BJ)": {"bonds_to_the_centre": [{"ligand": "H", "count": 1, "distances_Å": {"Zn–H": 1.522}, "bond_order": 0.56, "relaxed_force_constant_N_per_m": 224, "ligand's_intrinsic_charge_e": -0.51}, {"ligand": "vinyl", "count": 1, "distances_Å": {"Zn–C": 1.914}, "bond_order": 0.48, "relaxed_force_constant_N_per_m": 244, "ligand's_intrinsic_charge_e": -0.6}], "angles_degrees": {"C–Zn–H": [179]}, "centre's_charge_e": {"intrinsic": 1.11, "Bader": 0.79}, "dipole_moment_D": 0.44, "highest_filled_level_eV": -7.65, "orbital_gap_eV": 6.77, "zero_point_energy_kJ_per_mol": 125.5, "entropy_at_298_K_J_per_mol_K": 286, "strongest_harmonic_infrared_bands_[cm⁻¹,km/mol]": [[487, 63], [545, 103], [575, 33], [994, 40], [1959, 206]], "atoms_Å": "Zn 0.000 0.000 0.000; H -0.343 -0.330 1.446; C 1.506 1.167 -2.154; C 0.452 0.425 -1.811; H 1.746 1.394 -3.191; H 2.189 1.589 -1.421; H -0.162 0.057 -2.633"}}, {"species": "ZnH", "name": "zinc monohydride", "formula": "HZn", "spin": "doublet", "⟨S²⟩_in_ωB97M-V": 0.756, "starts_relaxed": {"by the learned potential": 8, "by DFT, until clearly higher": 1}, "in_PBE0-D3(BJ)": {"bonds_to_the_centre": [{"ligand": "H", "count": 1, "distances_Å": {"Zn–H": 1.599}, "bond_order": 0.59, "relaxed_force_constant_N_per_m": 145, "ligand's_intrinsic_charge_e": -0.54}], "centre's_charge_e": {"intrinsic": 0.54, "Bader": 0.32}, "centre's_intrinsic_spin_population": 0.54, "dipole_moment_D": 0.49, "highest_filled_level_eV": -5.47, "orbital_gap_eV": 3.16, "zero_point_energy_kJ_per_mol": 9.4, "entropy_at_298_K_J_per_mol_K": 204, "strongest_harmonic_infrared_bands_[cm⁻¹,km/mol]": [[1575, 178]], "atoms_Å": "Zn 0.000 0.000 0.000; H -1.233 0.413 0.929"}}, {"species": "vinyl", "name": "vinyl radical", "formula": "C2H3", "smiles": "[CH]=C", "spin": "doublet", "⟨S²⟩_in_ωB97M-V": 0.762}], "run_times": ["search over shapes, conformers and spins, with the learned potential OrbMol-v2, 3 runs (2 to 7 atoms): 14 to 30 s each on 4 vCPUs (AMD EPYC).", "PBE0-D3(BJ) relaxations and vibrations, in the DFT code, 3 runs (2 to 7 atoms): 15 to 75 s each on 4 vCPUs (AMD EPYC).", "single points in four functionals, with PBE0's charges and bond orders, in the DFT code, 3 runs (2 to 7 atoms): 15 to 37 s each on 4 vCPUs (AMD EPYC).", "CCSD(T) in a triple-zeta basis, and MP2 in a quadruple-zeta one, in the DFT code (7 atoms): 27 s on 8 vCPUs (AMD EPYC).", "CCSD(T) in a triple-zeta basis, and MP2 in a quadruple-zeta one, in the DFT code, 2 runs (2 to 5 atoms): 8 to 11 s each on 4 vCPUs (AMD EPYC).", "PBE0-D3(BJ) single points of the two unrelaxed fragments, in the DFT code (2 atoms): 10 s on 4 vCPUs (AMD EPYC)."]}